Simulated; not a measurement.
{"formula": "PdAu4Zn3", "space_group": "I4/mmm", "property": "plasma frequency and Fermi velocity", "method": {"name": "r²SCAN", "program": "The DFT code and BoltzTraP2 26.3.1", "known_error": "In our tests on 28 metals, its plasma frequencies missed the measured ones by 13% in the median and were mostly too high, most of all in the magnets Fe and FeSn, at 1.7 and 2.6 times the measured."}, "notes": ["BoltzTraP2 interpolated the bands from 1066 irreducible k-points. The sums over the Fermi surface are at 300 K, without spin–orbit coupling. The plasma frequency is Drude's, unscreened. All electrons are taken to have one mean free path λ, which isn't calculated. Correlations that make electrons heavier are left out."], "values": {"plasma_frequency_eV": 6.95, "rms_fermi_velocity_1e5_m_per_s": 10.8, "resistivity_times_mean_free_path_1e-16_ohm_m2": 11.6, "lowest_plasma_frequency_eV": 5.79, "highest_plasma_frequency_eV": 7.46, "resistivity_times_mean_free_path_along_best_axis_1e-16_ohm_m2": 10.1, "resistivity_times_mean_free_path_along_worst_axis_1e-16_ohm_m2": 16.1}, "structure": {"cell": {"a": 4.04, "c": 15.435}, "sites": [["Pd", "2a", 0, 0, 0], ["Au", "8g", 0, 0.5, 0.1298], ["Zn", "2b", 0, 0, 0.5], ["Zn", "4e", 0, 0, 0.2467]], "relaxed_in": "r²SCAN", "starting_structure": "a calculated one from the Alexandria database"}, "ground_state": {"method": "r²SCAN", "program": "dft", "energy_above_hull_meV_per_atom": 32, "magnetic_order": "none"}, "notes_on_the_results": {"notes": ["The plasma frequency is 7.46 eV in the ab plane and 5.79 along c, with a root mean square of 6.95. On their own k-mesh, these sums have 0.25 states per eV and atom at the Fermi level.", "The resistivity times λ is 10.1 × 10⁻¹⁶ Ω m² in the ab plane and 16.1 along c, with a harmonic mean of 11.6."]}, "run_times": {"this_property": ["r²SCAN single point with band energies, 2 runs (8 atoms, 400 k-points): 14 s (bands at 65 k-points) and 24 s (bands at 161 k-points) on 4 vCPUs (AMD EPYC).", "r²SCAN single point with band energies, 5 runs (8 atoms, 400 k-points): from 12 s (bands at 320 k-points) to 21 s (bands at 1,066 k-points) on 16 vCPUs (AMD EPYC), summing to 77 s.", "BoltzTraP2, band interpolation and Boltzmann transport, 4 runs (8 atoms, 5 bands): from 9 s (161 irreducible k-points) to 17 s (1,066 irreducible k-points) on 4 vCPUs (AMD EPYC), summing to 50 s.", "Together these used 26 vCPU-minutes."]}}